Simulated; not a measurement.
{"formula": "Hg2CdTe2Se", "space_group": "Cmc2_1", "property": "surface energy and work function", "of": {"face": "(1 1 0)", "termination": "Cd, with HgTeSe at 0.10 Å beneath it as cut"}, "method": {"name": "r²SCAN+rVV10 on a slab", "program": "dft", "known_error": "In our r²SCAN tests, work functions were 0.2 eV too low on average and up to 0.7 (37 faces of 16 crystals), and five elements' mean surface energies within 21% of measurement; compounds' are untested."}, "notes": ["The surface stress is rough: in our test on one face of a metal, it went from 0.8 to 1.9 N/m with the mesh and the thickness.", "The cut breaks 3.5 Cd–Se (2.64 Å) and 3.5 Hg–Te (2.81 Å) bonds per nm², for the two new faces together.", "The slab is bare and stoichiometric. A learned potential (PET-OMat) chose its cut and starting positions, from which r²SCAN+rVV10 relaxed it. A reconstruction may have been missed, and no other thickness was tried.", "The values leave out spin–orbit coupling."], "caution": "Some of these results are doubtful; see the notes after them.", "values": {"surface_energy_J_per_m2": 0.31, "work_function_eV": null, "tensile_surface_stress_averaged_over_directions_N_per_m": 0.3, "outer_atoms_move_out_from_slab_middle_A": {"Cd": -0.68}}, "structure": {"cell": {"a": 13.534, "b": 7.8, "c": 7.412}, "sites": [["Hg", "8b", 0.162, 0.1741, 0], ["Cd", "4a", 0, 0.3512, 0.4734], ["Te", "8b", 0.1625, 0.1696, 0.6183], ["Se", "4a", 0, 0.3384, 0.1166]], "relaxed_in": "r²SCAN+rVV10", "starting_structure": "a calculated one from the Alexandria database", "slab": {"atoms": 24, "thickness_A": 13.5, "surface_cell": {"a": 7.41, "b": 7.81, "gamma": 90.0}}}, "ground_state": {"method": "r²SCAN+rVV10", "program": "dft", "energy_above_hull_meV_per_atom": 36, "magnetic_order": "none"}, "notes_on_the_results": {"notes": ["The crystal has next to no gap, but the slab has one of 0.99 eV, and its Fermi level is taken at the middle of that. So its levels are unreliable, and aren't given as values.", "The atoms of so soft a crystal can stay where the learned potential left them, with forces under the limit, so the outer atoms' moves are unsure.", "Another cut of this face gives 0.26 J/m², as the mean of its two sides.", "The remaining notes are on the crystal's structure and ground state.", "The ground state's bands, in r²SCAN+rVV10, touch or overlap only slightly, and that functional can close a real gap."]}, "run_times": {"this_property": ["The learned potential PET-OMat, first guess at the structure, which DFT may not use (12 atoms): 9 s on 4 vCPUs (AMD EPYC).", "The learned potential PET-OMat, screening and relaxations of candidate slabs, 3 runs (at most 112 atoms): from 80 s (1 face) to 5.0 min (12 faces) on 16 vCPUs (AMD EPYC), summing to 8.0 min.", "r²SCAN+rVV10 relaxation in a fixed cell, 5 runs (cell with vacuum): from 50 s (24 atoms, 25 k-points, 4 steps) to 7.2 min (48 atoms, 15 k-points, 10 steps) on 16 vCPUs, summing to 16 min.", "r²SCAN+rVV10 single point, 6 runs: from 44 s (24 atoms, 56 k-points, cell with vacuum) to 3.3 min (48 atoms, 28 k-points, cell with vacuum) on 16 vCPUs (AMD EPYC), summing to 11 min.", "r²SCAN+rVV10 single point, 2 runs: 2.0 min (12 atoms, 560 k-points) and 8.2 min (24 atoms, 56 k-points, cell with vacuum) on 4 vCPUs.", "r²SCAN+rVV10 single point with band energies (24 atoms, 56 k-points, bands at 16 k-points, cell with vacuum): 4.1 min on 4 vCPUs (Intel Xeon 6975P-C).", "r²SCAN+rVV10 single point with band energies, 2 runs (24 atoms, 56 k-points, cell with vacuum): 1.7 min (bands at 16 k-points) and 1.9 min (bands at 20 k-points) on 16 vCPUs (AMD EPYC).", "Together these used 11 vCPU-hours.", "These runs were for 5 cuts of its faces together."]}}